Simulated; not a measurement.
{"formula": "LaCuI", "space_group": "P-3m1", "property": "relaxed structure and formation energy", "method": {"name": "r²SCAN+rVV10", "program": "dft", "known_error": "On layered crystals in our tests, it missed measured formation enthalpies by 0.08 eV per atom and volumes by 1.9% on average. Its competing phases and elements may have used any of our builds. Put on one zero, their energies agreed within 0.13 meV per atom in nine of ten, but about one magnetic run in fifty ended in another state."}, "notes": ["A learned potential took the relaxation's first steps, and DFT finished it. No distortion of lower symmetry was looked for, except any that an order of spins or orbitals brings, so the crystal may be unstable against one.", "The values with spin–orbit coupling rest on a further run, with no atom moved. All the others leave it out.", "The hull is built from a list of measured and predicted phases of these elements, in the same method. Most of those were relaxed by a learned potential and then loosely by DFT, which in a few left the potential's cell as it was.", "In our tests the cohesive energies of 22 transition metals missed by 0.4 eV per atom on average, and a compound carries its elements' errors in proportion.", "The states at the Fermi level are averaged over about 0.1 eV.", "The formation energy is relative to double hcp La, fcc Cu and solid I₂.", "Our list of phases has no other structure of this formula, so none was compared.", "r²SCAN binds monovalent Cu in halides too weakly against divalent Cu and the metal, by 0.3 to 0.5 eV for each Cu atom in our tests against measurement. So it makes the real CuCl, CuBr and CuI unstable, and halides with less Cu too stable."], "structure": {"cell": {"a": 4.223, "c": 11.838}, "sites": [["La", "2c", 0, 0, 0.1682], ["Cu", "2d", "1/3", "2/3", 0.0022], ["I", "2d", "1/3", "2/3", 0.6438]], "relaxed_in": "r²SCAN+rVV10", "before_relaxation": {"source": "a calculated one from the Alexandria database", "space_group": "P-3m1", "cell": {"a": 4.275, "c": 12.482}, "sites": [["La", "2c", 0, 0, 0.1598], ["Cu", "2d", "1/3", "2/3", 0.0016], ["I", "2d", "1/3", "2/3", 0.6625]]}}, "values": {"formation_energy_eV_per_atom": -0.899, "energy_above_hull_meV_per_atom": 33, "cohesive_energy_eV_per_atom": 4.17, "band_gap_eV": 0.0, "states_at_fermi_level_per_eV_per_atom": 0.54, "unenhanced_sommerfeld_coefficient_mJ_per_K2_per_mol_of_atoms": 1.28, "density_g_per_cm3": 5.98, "volume_Å3_per_atom": 30.47, "magnetic_order": "none", "formation_energy_with_spin_orbit_eV_per_atom": -0.894, "band_gap_with_spin_orbit_eV": 0.0, "states_at_fermi_level_with_spin_orbit_per_eV_per_atom": 0.53, "dimensions_of_bonding": 2, "is_polar": false, "nearest_neighbours_Å": {"Cu–Cu": 2.44, "La–Cu": 3.13, "La–I": 3.3}, "neighbours": {"La": "6 Cu (3 at 3.13 and 3 at 3.16 Å) and 3 I at 3.30 Å", "Cu": "3 Cu at 2.44 Å and 6 La (3 at 3.13 and 3 at 3.16 Å)", "I": "3 La at 3.30 Å [ILa₃ trigonal pyramid]"}, "shortest_distances_of_other_pairs_Å": {"La–La": 3.98}, "lowest_mixture_of_other_formulas": [{"formula": "La2Cu2I", "space_group": "P-6m2", "share_of_atoms": 0.455, "formation_energy_eV_per_atom": -0.675, "structure_is_from": "the Materials Project"}, {"formula": "LaI2", "space_group": "P6_3/mmc", "share_of_atoms": 0.364, "formation_energy_eV_per_atom": -1.654, "structure_is_by_analogy": true}, {"formula": "LaCu5", "space_group": "P6/mmm", "share_of_atoms": 0.182, "formation_energy_eV_per_atom": -0.129, "structure_is_from": "the Materials Project"}], "energy_above_that_mixture_meV_per_atom": 33}, "notes_on_the_results": {"notes": ["Through its 3 I, La shares corners with 6 La (La–I–La 80°). That count leaves out Cu.", "The strongest bonds, judged by their lengths, form layers, and the shortest contact between those is I–I at 4.19 Å.", "The LaI₂ in the mixture lies 9 meV per atom below a measured form, which is in space group I4/mmm (COD 1529708).", "No lower state came from starting with parallel or opposed spins. The first, coarse run had moments, which died in the relaxation."]}, "run_times": {"relaxation_and_ground_state": ["The learned potential PET-MAD, first guess at the structure, which DFT may not use (6 atoms): 11 s on 4 vCPUs (Intel Xeon).", "r²SCAN+rVV10 single point, 15 runs: from 8 s (6 atoms, 288 k-points, light settings) to 74 s (12 atoms, 144 k-points, spin-polarised, light settings) on 4 vCPUs, summing to 5.8 min.", "r²SCAN+rVV10 relaxation, 3 runs (6 atoms): from 25 s (243 k-points, spin-polarised, 7 steps) to 68 s (576 k-points, 6 steps) on 4 vCPUs, summing to 2.3 min.", "r²SCAN+rVV10 single point with band energies (6 atoms, 243 k-points, bands at 166 k-points): 28 s on 4 vCPUs (Intel Xeon Platinum 8488C).", "r²SCAN+rVV10 single point with density of states (6 atoms, 144 k-points, 1,152-point k-mesh for the density of states): 28 s on 4 vCPUs (Intel Xeon Platinum 8259CL).", "r²SCAN+rVV10+SOC single point with density of states (6 atoms, 144 k-points, 1,152-point k-mesh for the density of states): 4 s on one H100 GPU.", "Together these used 37 vCPU-minutes and 4 s of an H100."]}}